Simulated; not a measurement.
{"formula": "HfTi2Pt9", "space_group": "P4/mmm", "property": "orbital make-up of the electronic states", "method": {"name": "r²SCAN, with Löwdin's projections of the states", "program": "our DFT code", "known_error": "In our tests on 61 crystals, our DFT code and VASP agreed within 0.05 eV on a centre and 1 point on a share nine times in ten, but another choice of orbitals often changes a share by 10 to 60% of itself, and typically moves a centre by 0.1 eV, or by 0.3 for an early metal's d and 0.7 for a metal's p."}, "notes": ["Our DFT code projects the states on free atoms' orbitals, made orthogonal by Löwdin's method, and our own script averages over energy, so counts and shares are approximate.", "A shell's centre is the mean energy of the middle 80% of its filled states, over all its element's atoms, and its marks are the means around their 10% and 90% points. Its count includes its share of the bonds, so a formally empty shell has one too.", "Energies are from the Fermi level, and states are counted down to −12 eV, or −17 for Hf 5d and Ti 3d. A shell may have gaps between its marks, so its centre is a mean and needn't be a level. Weight in a distant band can pull a mark far out, and the centre too.", "Densities of states are of both spins, and are converged to about 5%, except beside narrow peaks and in dips. Those at the Fermi level are averaged over about 0.1 eV, so beside a steep edge they take in its tail.", "The rest of the states lies in shells that aren't named, such as most elements' outer s, or in no orbital, as between the atoms. Most metals' empty p shells aren't projected on, so their neighbours' counts and shares take in part of that weight.", "These states are calculated without spin–orbit coupling, which would split Hf 5d and Pt 5d."], "values": {"filled_shells": {"Hf 5d": {"electrons_per_atom": 2.9, "centre_eV": -4.51, "lower_mark_eV": -7.1, "upper_mark_eV": -1.7}, "Ti 3d": {"electrons_per_atom": 2.7, "centre_eV": -3.58, "lower_mark_eV": -6.6, "upper_mark_eV": -1.3}, "Pt 5d": {"electrons_per_atom": 8.9, "centre_eV": -4.22, "lower_mark_eV": -6.6, "upper_mark_eV": -1.7}}, "states_at_the_fermi_level_per_eV_per_atom": 0.15, "mean_states_per_eV_per_atom_in_ranges_from_the_fermi_level": {"−1.5 to 0 eV": 0.42, "−0.3 to 0 eV": 0.14, "0 to 0.3 eV": 0.56, "0 to 1.5 eV": 1.24}, "shares_at_the_fermi_level_percent": {"Ti 3d": 57, "Pt 5d": 27, "Hf 5d": 5, "the rest": 11}, "states_at_the_fermi_level_per_eV_per_atom_of_its_element": {"Hf 5d": 0.085, "Ti 3d": 0.53, "Pt 5d": 0.055}}, "structure": {"cell": {"a": 3.951, "c": 11.851}, "sites": [["Hf", "1a", 0, 0, 0], ["Ti", "2g", 0, 0, 0.3359], ["Pt", "1c", 0.5, 0.5, 0], ["Pt", "2e", 0, 0.5, 0.5], ["Pt", "2h", 0.5, 0.5, 0.3358], ["Pt", "4i", 0, 0.5, 0.1718]], "relaxed_in": "r²SCAN", "starting_structure": "a calculated one from the Alexandria database"}, "ground_state": {"method": "r²SCAN", "program": "our DFT code", "energy_above_hull_meV_per_atom": 9, "magnetic_order": "none"}, "notes_on_the_results": {"notes": ["Within 1.5 eV of the Fermi level the density of states, per eV and atom and averaged over about 0.1 eV, is highest (1.86) at +0.45 eV. It stays above half of that from +0.23 to +1.43 eV. Within 1.5 eV of the Fermi level it is lowest (0.11) at −0.10 eV."]}, "run_times": {"this_property": ["Our DFT code, r²SCAN single point with density of states (12 atoms, 243 k-points, 1,734-point k-mesh for the density of states): 26 s on 16 vCPUs (AMD EPYC)."]}}